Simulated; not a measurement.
{"subject": "A step of wet etching: the Si–N bond of Si(CH₃)₂(NH₂)–NHSiH₃, attacked in water by H₂PO₄⁻, with 3 further water molecules", "context": "The cluster is a free molecule that stands for one site of SiCN, with no lattice to hold it. The etchant is met in hot phosphoric acid. Clusters and etchants are crossed systematically, so this needn't be a workable etch, and one step's rate isn't a film's etch rate.", "cluster_smiles": "C[Si:1](C)(N)[NH:2][SiH3]", "etchant_smiles": "[O-:3]P(O)(O)=O", "numbered_atoms": "1 is the centre, 2 leaves it, and 3 or an atom like it attacks. Protons on N, O, S and halogens are free to move, so the names are of the starting forms.", "total_charge": -1, "method": {"search": "A learned potential (OrbMol-v2), with a correction for the solvent that we fitted to DFT, searched at random for the complexes, intermediates and saddles, with protons passing directly or by way of the other molecules. It kept only paths on which the named etchant breaks the named bond, though a water may bind the centre too, and which leave the cluster's other bonds whole. So an attack by another of the molecules, on another bond or on a capping group may be faster. Most of that search ran on a quicker network that we taught to copy the potential, which then refined the lowest. All structures are closed shells, so no path by way of radicals, or of the solid's own electrons and holes, was searched.", "structures_and_vibrations": "B3LYP-D4 in PySCF, in a C-PCM continuum of water with SMD's radii (but at least 2 Å for metals), then converged the lowest candidates, followed each saddle downhill to both its ends by relaxations in short steps, and gave the vibrations, by differences of its forces. Its basis is def2-SVP on H to F, and def2-TZVP on heavier atoms without the main groups' f functions, with diffuse functions on N, chalcogens and halogens. Every structure, vibration and energy here is from DFT or beyond. ", "energies": "Final energies are single points by PySCF, in the def2-TZVPD basis with density fitting, in SMD's continuum of water at 25 °C, with SMD18's radii for Br and I and at least 2 Å for each metal. Elements past Kr have def2's scalar-relativistic core potentials, and there is no other relativity, no spin–orbit coupling and no counterpoise correction. The second continuum is C-PCM, with 1.2 times the van der Waals radii (1.32 Å for H, and at least 2.4 Å for metals) and no surface tensions. The values in a vacuum are on the same structures. There most ions with two or more negative charges don't bind their last electrons, which only the basis holds in. CCSD(T) is a composite estimate of its basis limit in a vacuum, with ωB97M-V's solvation energy added: Hartree–Fock in quadruple zeta, MP2's correlation extrapolated from triple and quadruple zeta (both by PySCF), and Psi4's DLPNO-CCSD(T) less its local MP2 in triple zeta, with its normal cut-offs, but for a tight one on pairs and looser ones on triples. The bases are jun-cc-pV(n+d)Z for H, B to F and Al to Cl, cc-pwCVnZ for the d block, and aug-cc-pwCVnZ less its highest diffuse shell for the heavier p block, with core potentials from Cu on. The d block's outer cores and the heavier p block's d shells are correlated, and other cores are frozen. On 14 small reactions of ours, the local approximation was 0.014 eV (0.6% of their mean size) from canonical CCSD(T) on average, and at most 0.04 eV (3%), and bound every complex a little too weakly.", "charges_and_bond_orders": "Charges, Wiberg's bond orders (both in intrinsic atomic orbitals) and frontier levels are ωB97M-V's in SMD. Atoms are numbered by their lines in that point's own structure, and angles are in degrees.", "free_energies": "A free energy adds to each method's energy the zero-point and thermal terms of a rigid rotor and harmonic oscillator, with Grimme's free-rotor entropy for soft modes, at 1 mol/L. Each state is the lowest arrangement that was found for it, with no symmetry number or entropy of conformers, so values are for one bond. Changes of conformer and of hydrogen bonds, the moves of protons away from an intermediate's centre or within the reactants' and products' complexes, and a metal's uptake of water are all taken to be fast.", "barriers_and_rates": "The barrier is the largest rise in free energy along the path, from the separate reactants, their complex, or any intermediate that is reached before that rise's top. B3LYP-D4, with estimated thermal terms, judges which minima off the path are so reached. But where such a minimum seemed deep enough to raise the barrier, and its way in lay within about 30 kJ/mol of that top, ωB97M-V at 25 °C settles it for all methods. Every method's barrier is along the path that is lowest by ωB97M-V, which needn't be its own lowest. Rates are Eyring's, with no tunnelling or recrossing. The continuum is that of pure water at 25 °C at every temperature, which is a rough stand-in for a hot or concentrated bath, and its own entropy is counted in the energy. Bringing molecules together costs a gas's entropy here, so a barrier from the separate reactants probably grows too fast with temperature, by roughly 15 kJ/mol in 100 K, and these rates give no reliable activation energy."}, "known_errors": "These calculations missed their check against measurements, in every method. On 31 measured rates of molecules in water, ωB97M-V's barriers are 13 kJ/mol (17%) off on average, which is over a hundredfold in rate. It orders 49 of 53 clearly different pairs of molecules' rates rightly, but its differences are about as far off as the measured ones are large. Against 19 etch rates of Si, Ge and their compounds, each taken as one site's barrier, it's 27 kJ/mol (30%) off, and orders only 16 of 21 clear pairs rightly, so it doesn't predict selectivities. Its 22 activation energies are 30 kJ/mol (51%) too low on average. No molecule tested an oxidation, fluoride's attack on Si, or any bond of Si or Ge but Si–O, and nothing tested HfO₂, ZrO₂, a low-k film or any III–V compound but AlN. For Si–N bonds, ωB97M-V's barriers are 38 kJ/mol (40%) too low on average against six etch rates of silicon nitride, and they wrongly make it faster than silica in dilute HF. In our own tests, three new searches in place of the one, with an earlier and less thorough way of following them up, moved 102 barriers by 4 kJ/mol (6%) on average, 13 of them by over 10, and by at most 26. Converging and vibrating the structures again in a triple-zeta basis on every atom moved 21 smaller cases' barriers by 1.2 kJ/mol (1.4%) on average, and by at most 4. The forces leave out the grid's response. Adding it, on a finer grid, moved 34 structures' free energies by 0.3 kJ/mol on average (0.4% of a typical barrier), and by at most 3.", "separate_reactants": {"about": "The zero of every level is the cluster alone at 1 mol/L, and the etchant together with its waters at 1 mol/L, each in the continuum.", "cluster": {"centre": "Si2", "centre's_charge": 1.62, "centre's_neighbours": [{"atoms": "Si2–N5", "group": "NH(Si), which leaves", "length_ang": 1.748, "bond_order": 0.73, "charge": -1.2, "hydrogen_bonds_accepted": 0}, {"atoms": "Si2–C1", "group": "CH₃", "length_ang": 1.865, "bond_order": 0.81, "charge": -0.91, "angle_from_the_leaving_atom": 110}, {"atoms": "Si2–C3", "group": "CH₃", "length_ang": 1.864, "bond_order": 0.81, "charge": -0.91, "angle_from_the_leaving_atom": 109}, {"atoms": "Si2–N4", "group": "NH₂", "length_ang": 1.728, "bond_order": 0.83, "charge": -1.04, "hydrogen_bonds_accepted": 0, "angle_from_the_leaving_atom": 109}], "highest_filled_eV": -9.219, "lowest_empty_eV": 0.959, "imaginary_modes_counted_as_real_per_cm": ["16i"]}, "etchant_with_its_waters": {"molecules": "H₂PO₄⁻ + 3 H₂O", "highest_filled_eV": -10.132}}, "mechanism": "associative: the centre takes a new group, and the bond breaks afterwards", "lowest_path_found": [{"point": "the reactants' complex", "molecules": "Si₂C₂H₁₃N₂⁺ + HPO₄²⁻ + 3 H₂O", "free_energy_at_25_C_kJ_per_mol": {"ωB97M-V": 7.4, "PBE0-D3(BJ)": -0.8, "r²SCAN-D4": 1.2, "LC-ωPBE-D3(BJ)": 0.1, "ωB97M-V in C-PCM": 22.8}, "energy_without_thermal_terms_by_ωB97M-V_kJ_per_mol": -56.3, "centre": "Si2", "centre's_charge": 1.61, "centre's_neighbours": [{"atoms": "Si2–N5", "group": "NH(Si), which leaves", "length_ang": 1.71, "bond_order": 0.86, "charge": -1.18, "hydrogen_bonds_accepted": 0}, {"atoms": "Si2–C1", "group": "CH₃", "length_ang": 1.849, "bond_order": 0.87, "charge": -0.91, "angle_from_the_leaving_atom": 112}, {"atoms": "Si2–C3", "group": "CH₃", "length_ang": 1.85, "bond_order": 0.86, "charge": -0.91, "angle_from_the_leaving_atom": 113}, {"atoms": "Si2–N4", "group": "NH₃", "length_ang": 1.846, "bond_order": 0.58, "charge": -0.8, "hydrogen_bonds_accepted": 0, "angle_from_the_leaving_atom": 106}]}, {"point": "saddle 1", "what": "Between the two ends of its descents, Si2–O10 forms.", "unstable_mode_per_cm": "47i", "that_mode_mostly_changes": ["Si2–O10"], "free_energy_at_25_C_kJ_per_mol": {"ωB97M-V": 40.3, "PBE0-D3(BJ)": 43.1, "r²SCAN-D4": 39.0, "LC-ωPBE-D3(BJ)": 38.9, "ωB97M-V in C-PCM": 62.1}, "energy_without_thermal_terms_by_ωB97M-V_kJ_per_mol": -28.4, "centre": "Si2", "centre's_charge": 1.59, "centre's_neighbours": [{"atoms": "Si2–N5", "group": "NH(Si), which leaves", "length_ang": 1.713, "bond_order": 0.85, "charge": -1.18, "hydrogen_bonds_accepted": 0}, {"atoms": "Si2–C1", "group": "CH₃", "length_ang": 1.856, "bond_order": 0.84, "charge": -0.9, "angle_from_the_leaving_atom": 120}, {"atoms": "Si2–C3", "group": "CH₃", "length_ang": 1.858, "bond_order": 0.87, "charge": -0.89, "angle_from_the_leaving_atom": 116}, {"atoms": "Si2–N4", "group": "NH₃", "length_ang": 1.92, "bond_order": 0.51, "charge": -0.76, "hydrogen_bonds_accepted": 0, "angle_from_the_leaving_atom": 98}, {"atoms": "Si2–O10", "group": "O(P)", "length_ang": 2.669, "bond_order": 0.11, "charge": -1.07, "hydrogen_bonds_accepted": 1, "angle_from_the_leaving_atom": 81}]}, {"point": "intermediate 1", "what": "an adduct", "molecules": "Si₂C₂H₁₄PN₂O₄⁻ + 3 H₂O", "free_energy_at_25_C_kJ_per_mol": {"ωB97M-V": -3.4, "PBE0-D3(BJ)": 0.3, "r²SCAN-D4": -2.2, "LC-ωPBE-D3(BJ)": -6.7, "ωB97M-V in C-PCM": 8.8}, "energy_without_thermal_terms_by_ωB97M-V_kJ_per_mol": -77.8, "centre": "Si2", "centre's_charge": 1.57, "centre's_neighbours": [{"atoms": "Si2–N5", "group": "NH(Si), which leaves", "length_ang": 1.761, "bond_order": 0.76, "charge": -1.15, "hydrogen_bonds_accepted": 1}, {"atoms": "Si2–C1", "group": "CH₃", "length_ang": 1.879, "bond_order": 0.82, "charge": -0.89, "angle_from_the_leaving_atom": 121}, {"atoms": "Si2–C3", "group": "CH₃", "length_ang": 1.878, "bond_order": 0.81, "charge": -0.89, "angle_from_the_leaving_atom": 120}, {"atoms": "Si2–N4", "group": "NH₃", "length_ang": 2.167, "bond_order": 0.32, "charge": -0.78, "hydrogen_bonds_accepted": 0, "angle_from_the_leaving_atom": 85}, {"atoms": "Si2–O9", "group": "O(P)", "length_ang": 1.797, "bond_order": 0.5, "charge": -0.99, "hydrogen_bonds_accepted": 0, "angle_from_the_leaving_atom": 88}]}, {"point": "saddle 2", "what": "Between the two ends of its descents, H28 moves from O10 to N5.", "unstable_mode_per_cm": "609i", "that_mode_mostly_changes": ["N5–H28", "O10–H28"], "free_energy_at_25_C_kJ_per_mol": {"ωB97M-V": 20.1, "PBE0-D3(BJ)": 12.4, "r²SCAN-D4": 9.3, "LC-ωPBE-D3(BJ)": 12.8, "ωB97M-V in C-PCM": 26.6}, "energy_without_thermal_terms_by_ωB97M-V_kJ_per_mol": -39.8, "centre": "Si2", "centre's_charge": 1.59, "centre's_neighbours": [{"atoms": "Si2–N5", "group": "NH(Si), which leaves", "length_ang": 1.914, "bond_order": 0.53, "charge": -1.09, "hydrogen_bonds_accepted": 1}, {"atoms": "Si2–C1", "group": "CH₃", "length_ang": 1.877, "bond_order": 0.83, "charge": -0.89, "angle_from_the_leaving_atom": 95}, {"atoms": "Si2–C3", "group": "CH₃", "length_ang": 1.876, "bond_order": 0.82, "charge": -0.89, "angle_from_the_leaving_atom": 98}, {"atoms": "Si2–N4", "group": "NH₃", "length_ang": 2.119, "bond_order": 0.35, "charge": -0.77, "hydrogen_bonds_accepted": 0, "angle_from_the_leaving_atom": 173}, {"atoms": "Si2–O11", "group": "O(P)", "length_ang": 1.703, "bond_order": 0.66, "charge": -0.99, "hydrogen_bonds_accepted": 0, "angle_from_the_leaving_atom": 91}], "other_changing_bonds": [{"atoms": "N5–H28", "length_ang": 1.394, "bond_order": 0.33}, {"atoms": "O10–H28", "length_ang": 1.133, "bond_order": 0.51}], "other_imaginary_modes_counted_as_real_per_cm": ["22i"]}, {"point": "intermediate 2", "what": "an adduct", "molecules": "Si₂C₂H₁₄PN₂O₄⁻ + 3 H₂O", "free_energy_at_25_C_kJ_per_mol": {"ωB97M-V": -5.8, "PBE0-D3(BJ)": -3.9, "r²SCAN-D4": -8.0, "LC-ωPBE-D3(BJ)": -10.5, "ωB97M-V in C-PCM": 12.7}, "energy_without_thermal_terms_by_ωB97M-V_kJ_per_mol": -80.7, "centre": "Si2", "centre's_charge": 1.59, "centre's_neighbours": [{"atoms": "Si2–N5", "group": "NH₂(Si), which leaves", "length_ang": 2.102, "bond_order": 0.36, "charge": -0.94, "hydrogen_bonds_accepted": 0}, {"atoms": "Si2–C1", "group": "CH₃", "length_ang": 1.87, "bond_order": 0.83, "charge": -0.9, "angle_from_the_leaving_atom": 89}, {"atoms": "Si2–C3", "group": "CH₃", "length_ang": 1.869, "bond_order": 0.84, "charge": -0.89, "angle_from_the_leaving_atom": 93}, {"atoms": "Si2–N4", "group": "NH₃", "length_ang": 1.98, "bond_order": 0.45, "charge": -0.77, "hydrogen_bonds_accepted": 0, "angle_from_the_leaving_atom": 172}, {"atoms": "Si2–O10", "group": "O(P)", "length_ang": 1.67, "bond_order": 0.7, "charge": -0.98, "hydrogen_bonds_accepted": 0, "angle_from_the_leaving_atom": 84}]}, {"point": "saddle 3", "what": "Between the two ends of its descents, Si2–N5 breaks.", "unstable_mode_per_cm": "47i", "that_mode_mostly_changes": ["Si2–N5"], "free_energy_at_25_C_kJ_per_mol": {"ωB97M-V": 2.6, "PBE0-D3(BJ)": 2.8, "r²SCAN-D4": -1.1, "LC-ωPBE-D3(BJ)": -0.3, "ωB97M-V in C-PCM": 22.4}, "energy_without_thermal_terms_by_ωB97M-V_kJ_per_mol": -67.3, "centre": "Si2", "centre's_charge": 1.64, "centre's_neighbours": [{"atoms": "Si2–N5", "group": "NH₂(Si), which leaves", "length_ang": 2.677, "bond_order": 0.12, "charge": -1.0, "hydrogen_bonds_accepted": 0}, {"atoms": "Si2–C1", "group": "CH₃", "length_ang": 1.854, "bond_order": 0.85, "charge": -0.9, "angle_from_the_leaving_atom": 84}, {"atoms": "Si2–C3", "group": "CH₃", "length_ang": 1.855, "bond_order": 0.86, "charge": -0.89, "angle_from_the_leaving_atom": 82}, {"atoms": "Si2–N4", "group": "NH₃", "length_ang": 1.898, "bond_order": 0.53, "charge": -0.77, "hydrogen_bonds_accepted": 0, "angle_from_the_leaving_atom": 175}, {"atoms": "Si2–O11", "group": "O(P)", "length_ang": 1.644, "bond_order": 0.76, "charge": -0.98, "hydrogen_bonds_accepted": 0, "angle_from_the_leaving_atom": 79}]}, {"point": "the products' complex", "molecules": "SiC₂H₉PNO₄⁻ + SiH₅N + 3 H₂O", "free_energy_at_25_C_kJ_per_mol": {"ωB97M-V": -15.1, "PBE0-D3(BJ)": -20.9, "r²SCAN-D4": -22.9, "LC-ωPBE-D3(BJ)": -20.0, "ωB97M-V in C-PCM": 1.1}, "energy_without_thermal_terms_by_ωB97M-V_kJ_per_mol": -80.8, "centre": "Si2", "centre's_charge": 1.68, "centre's_neighbours": [{"atoms": "Si2–N5", "group": "NH₂(Si), which leaves", "length_ang": 4.596, "bond_order": 0, "charge": -1.03, "hydrogen_bonds_accepted": 1}, {"atoms": "Si2–C1", "group": "CH₃", "length_ang": 1.842, "bond_order": 0.86, "charge": -0.91}, {"atoms": "Si2–C3", "group": "CH₃", "length_ang": 1.843, "bond_order": 0.85, "charge": -0.91}, {"atoms": "Si2–N4", "group": "NH₃", "length_ang": 1.844, "bond_order": 0.59, "charge": -0.8, "hydrogen_bonds_accepted": 0}, {"atoms": "Si2–O11", "group": "O(P)", "length_ang": 1.634, "bond_order": 0.78, "charge": -0.98, "hydrogen_bonds_accepted": 0}]}], "barrier": {"at_25_C_kJ_per_mol": {"ωB97M-V": 40.3, "PBE0-D3(BJ)": 43.9, "r²SCAN-D4": 39.0, "LC-ωPBE-D3(BJ)": 38.9, "ωB97M-V in C-PCM": 62.1}, "range_over_the_methods_kJ_per_mol": 23.2, "that_range_as_percent_of_ωB97M-V's_barrier": 58, "by_ωB97M-V_it_runs": "from the separate reactants to saddle 1", "its_parts_by_ωB97M-V_kJ_per_mol": {"energy_in_a_vacuum": 76.0, "the_continuum": -104.4, "zero_point_energy": 14.7, "thermal_enthalpy": 0.0, "minus_T_times_entropy": 54.0}, "the_same_rise_by_the_structures'_B3LYP-D4_kJ_per_mol": 41.7}, "rates": [{"celsius": 25, "barrier_by_ωB97M-V_kJ_per_mol": 40.3, "log10_of_the_rate_per_second_with_1_mol_per_L_of_etchant": {"ωB97M-V": 5.7, "PBE0-D3(BJ)": 5.1, "r²SCAN-D4": 6.0, "LC-ωPBE-D3(BJ)": 6.0, "ωB97M-V in C-PCM": 1.9}, "log10_of_the_dilute_rate_constant_from_the_separate_reactants_by_ωB97M-V_L_per_mol_s": 5.7}, {"celsius": 80, "barrier_by_ωB97M-V_kJ_per_mol": 50.9, "log10_of_the_rate_per_second_with_1_mol_per_L_of_etchant": {"ωB97M-V": 5.3, "PBE0-D3(BJ)": 4.9, "r²SCAN-D4": 5.5, "LC-ωPBE-D3(BJ)": 5.5, "ωB97M-V in C-PCM": 2.1}}, {"celsius": 160, "barrier_by_ωB97M-V_kJ_per_mol": 66.3, "log10_of_the_rate_per_second_with_1_mol_per_L_of_etchant": {"ωB97M-V": 5.0, "PBE0-D3(BJ)": 4.6, "r²SCAN-D4": 5.1, "LC-ωPBE-D3(BJ)": 5.1, "ωB97M-V in C-PCM": 2.3}}], "net_reaction": {"about": "That bond's reaction with the neutral reagent, between separate molecules in the continuum with no explicit water, each at 1 mol/L but for water, which is pure. The form of C[Si](C)(N)OP(=O)(O)O that is used has NH₃(Si) and O(P) in place of the named form's NH₂(Si) and OH(P), since none was found that is clearly lower by ωB97M-V. Against eight measured equilibria, ωB97M-V's net reactions are 28 kJ/mol (109%) too favourable for the four in which HF replaces a borate's OH, and 6 (47%) off on average for the rest.", "smiles": "C[Si](C)(N)N[SiH3] + O=P(O)(O)O >> C[Si](C)(N)OP(=O)(O)O + N[SiH3]", "free_energy_at_25_C_kJ_per_mol": {"ωB97M-V": -75.4, "PBE0-D3(BJ)": -76.5, "r²SCAN-D4": -80.1, "LC-ωPBE-D3(BJ)": -78.1, "CCSD(T)": -74.2, "ωB97M-V in C-PCM": -65.0}, "energy_without_thermal_terms_by_ωB97M-V_kJ_per_mol": -90.4}, "other_saddles_or_held_points": {"about": "These are the structures' own B3LYP-D4 energies, with no thermal terms, above the reactants' complex. None is on the paths above.", "list": [{"between": ["the reactants' complex", "a side reaction's product"], "is_a_saddle": true, "energy_kJ_per_mol": 36.3, "changing_bonds_ang": ["Si–N 1.92", "Si–O 2.65"]}]}, "starts_in_the_search": 9831, "series": ["Si–NHSiH₃, with NH₂ or CH₃ on the centre, in which what changes is the number of CH₃ groups on the centre", "Si(CH₃)₂(NH₂)–NHSiH₃ with each etchant"], "structures_ang": {"the separate cluster": ["C 0.897 -0.432 -1.919", "Si -0.226 0.006 -0.495", "C -1.504 1.267 -0.995", "N -1.025 -1.435 0.025", "N 0.718 0.642 0.831", "Si 0.964 -0.075 2.375", "H 0.323 -0.764 -2.800", "H 1.501 0.442 -2.215", "H 1.592 -1.239 -1.634", "H -2.058 0.946 -1.892", "H -2.231 1.432 -0.182", "H -1.025 2.236 -1.218", "H -0.502 -2.303 0.130", "H -1.777 -1.390 0.711", "H 1.195 1.532 0.678", "H 1.566 -1.434 2.292", "H 1.887 0.795 3.150", "H -0.295 -0.225 3.157"], "the reactants' complex": ["C 3.040 1.168 1.339", "Si 1.337 1.362 0.645", "C 0.861 3.092 0.196", "N 0.189 0.936 2.027", "N 1.008 0.235 -0.598", "Si 1.857 -1.180 -1.103", "O -2.350 1.078 1.024", "P -2.528 0.042 -0.080", "O -4.115 0.044 -0.505", "O -2.203 -1.375 0.400", "O -1.828 0.420 -1.379", "O -1.620 -3.241 -1.488", "O -0.258 -1.905 2.157", "O -1.409 -1.197 -3.445", "H 3.180 1.859 2.185", "H 3.801 1.400 0.576", "H 3.215 0.142 1.700", "H 0.914 3.755 1.074", "H 1.540 3.486 -0.578", "H -0.167 3.122 -0.199", "H 0.239 -0.075 2.271", "H 0.345 1.483 2.881", "H 0.058 0.322 -0.999", "H 1.519 -2.396 -0.312", "H 3.317 -0.957 -0.967", "H 1.530 -1.462 -2.523", "H -4.695 -0.207 0.232", "H -0.818 1.077 1.720", "H -1.845 -2.590 -0.774", "H -1.507 -2.665 -2.272", "H 0.411 -2.406 1.667", "H -0.978 -1.722 1.489", "H -1.562 -0.574 -2.676", "H -0.479 -1.071 -3.685"], "saddle 1": ["C -1.921 -1.854 -0.384", "Si -1.433 -0.557 0.851", "C -0.792 -1.124 2.500", "N -3.212 -0.048 1.367", "N -0.881 0.973 0.315", "Si -1.492 2.058 -0.875", "O 2.821 -1.215 1.962", "P 2.274 -0.466 0.602", "O 1.924 0.970 0.997", "O 1.044 -1.240 0.131", "O 3.465 -0.568 -0.340", "O 3.040 0.610 -2.681", "O 2.230 2.785 -1.011", "O 0.648 -0.952 -2.557", "H -1.053 -2.414 -0.751", "H -2.626 -2.564 0.081", "H -2.429 -1.389 -1.245", "H -0.075 -0.394 2.907", "H -1.611 -1.238 3.228", "H -0.278 -2.091 2.404", "H -3.203 0.714 2.056", "H -3.786 0.278 0.580", "H 0.122 1.103 0.540", "H -2.953 1.815 -1.012", "H -0.879 1.891 -2.219", "H -1.276 3.468 -0.462", "H -3.728 -0.826 1.796", "H 2.534 2.196 -1.730", "H 3.810 0.514 -3.260", "H 3.278 0.147 -1.824", "H 2.144 -1.251 2.656", "H 2.112 2.158 -0.252", "H 0.746 -1.070 -1.577", "H 1.434 -0.421 -2.794"], "intermediate 1": ["C 1.529 0.392 -1.857", "Si -0.043 -0.273 -1.070", "C -0.026 -2.053 -0.470", "N -0.508 -0.998 -3.059", "N -1.564 0.606 -1.188", "Si -2.526 0.986 0.206", "O 2.413 0.534 1.697", "P 1.116 1.276 1.443", "O 0.152 0.391 0.588", "O 0.317 1.439 2.834", "O 1.263 2.669 0.881", "O -0.250 3.327 -1.306", "O -0.319 -1.019 3.754", "O 2.080 -1.878 2.782", "H 2.090 -0.439 -2.317", "H 1.290 1.107 -2.661", "H 2.196 0.895 -1.144", "H -0.166 -2.815 -1.251", "H 0.939 -2.248 0.026", "H -0.810 -2.191 0.292", "H 0.232 -1.617 -3.401", "H -0.604 -0.249 -3.751", "H -2.117 0.493 -2.036", "H -2.086 2.198 0.935", "H -2.634 -0.124 1.189", "H -3.900 1.257 -0.304", "H -1.376 -1.539 -3.084", "H 0.047 0.561 3.223", "H -0.748 2.493 -1.430", "H 0.308 3.134 -0.512", "H 0.503 -1.454 3.408", "H -1.035 -1.347 3.187", "H 1.993 -2.515 2.057", "H 2.248 -0.997 2.336"], "saddle 2": ["C 2.540 0.382 0.617", "Si 0.708 -0.006 0.748", "C -0.338 0.446 2.239", "N 0.347 1.964 0.059", "N 0.959 -1.856 1.171", "Si 1.250 -2.450 2.785", "O -1.155 -1.837 -2.467", "P -1.319 -1.404 -1.028", "O -2.625 -0.701 -0.718", "O -1.105 -2.613 -0.038", "O -0.105 -0.418 -0.690", "O -1.237 2.490 -3.156", "O -2.572 1.947 -0.745", "O -0.225 0.059 -4.116", "H 3.135 -0.226 1.313", "H 2.775 1.443 0.792", "H 2.874 0.132 -0.405", "H -1.318 0.817 1.899", "H 0.141 1.265 2.801", "H -0.528 -0.380 2.940", "H -0.654 2.131 -0.098", "H 0.685 2.681 0.706", "H 1.681 -2.226 0.543", "H -0.040 -2.718 3.468", "H 2.025 -3.715 2.708", "H 2.014 -1.485 3.620", "H 0.814 2.131 -0.836", "H -0.187 -2.395 0.589", "H -0.887 1.624 -3.463", "H -1.718 2.293 -2.322", "H -3.478 2.281 -0.677", "H -2.645 0.949 -0.725", "H -0.554 -0.659 -3.507", "H 0.738 0.054 -4.007"], "intermediate 2": ["C 1.453 1.590 -0.705", "Si -0.247 0.834 -0.520", "C -1.752 1.875 -0.899", "N -0.239 0.041 -2.334", "N -0.234 1.411 1.501", "Si -1.583 0.775 2.484", "O 0.687 -2.453 1.441", "P 0.195 -2.160 0.026", "O 1.333 -2.035 -0.989", "O -0.502 -0.691 0.112", "O -0.919 -3.096 -0.432", "O 2.029 -0.357 2.377", "O -2.498 -1.921 -2.249", "O 3.662 -1.227 0.144", "H 1.808 1.598 -1.746", "H 1.441 2.629 -0.337", "H 2.185 1.036 -0.100", "H -2.643 1.233 -0.995", "H -1.963 2.644 -0.143", "H -1.608 2.380 -1.868", "H -0.105 0.716 -3.091", "H -1.105 -0.491 -2.518", "H -0.152 2.430 1.569", "H -2.781 0.607 1.638", "H -1.167 -0.508 3.081", "H -1.883 1.753 3.558", "H 0.526 -0.646 -2.367", "H 0.649 1.018 1.872", "H 2.254 -0.500 3.308", "H 1.510 -1.170 2.097", "H -1.925 -2.404 -1.585", "H -2.576 -2.527 -3.000", "H 2.833 -1.537 -0.310", "H 3.318 -0.849 0.977"], "saddle 3": ["C -0.939 -0.079 1.220", "Si -0.535 1.235 -0.023", "C -1.878 2.256 -0.794", "N 0.207 2.555 1.122", "N -1.400 -0.564 -1.806", "Si -2.751 -1.611 -1.517", "O 2.438 -0.383 0.360", "P 2.028 -0.051 -1.083", "O 3.101 0.675 -1.861", "O 1.434 -1.259 -1.801", "O 0.806 1.039 -0.953", "O 2.609 1.469 2.213", "O 1.699 -2.387 1.935", "O 0.680 -3.487 -0.471", "H -2.028 -0.109 1.389", "H -0.622 -1.071 0.873", "H -0.448 0.120 2.185", "H -2.178 3.071 -0.115", "H -2.766 1.655 -1.027", "H -1.514 2.713 -1.729", "H 1.087 2.224 1.582", "H -0.438 2.841 1.867", "H -0.467 -0.996 -1.879", "H -3.941 -0.770 -1.229", "H -3.100 -2.504 -2.658", "H -2.448 -2.467 -0.347", "H 0.451 3.409 0.607", "H -1.511 0.072 -2.597", "H 3.381 2.027 2.039", "H 2.621 0.769 1.492", "H 2.525 -2.813 2.208", "H 1.981 -1.632 1.342", "H 0.971 -3.267 0.438", "H 0.946 -2.678 -0.982"], "the products' complex": ["C -1.441 1.000 2.226", "Si -1.107 0.167 0.617", "C -1.156 -1.676 0.646", "N -2.484 0.661 -0.505", "N 3.361 -0.908 0.677", "Si 2.868 -0.762 2.329", "O 0.615 -0.384 -2.263", "P 0.944 0.932 -1.549", "O 2.415 1.106 -1.244", "O 0.293 2.136 -2.218", "O 0.226 0.815 -0.069", "O 1.851 -2.561 -1.132", "O -1.841 3.318 -1.231", "O -1.922 -0.660 -2.968", "H -0.638 0.776 2.945", "H -2.394 0.647 2.652", "H -1.498 2.093 2.096", "H -1.053 -2.092 -0.367", "H -0.346 -2.076 1.273", "H -2.119 -2.011 1.067", "H -3.412 0.465 -0.113", "H -2.421 0.161 -1.425", "H 4.348 -1.120 0.525", "H 3.292 0.499 3.004", "H 3.451 -1.899 3.084", "H 1.390 -0.823 2.408", "H -2.433 1.685 -0.718", "H 3.077 -0.150 0.033", "H 2.387 -2.111 -0.437", "H 1.383 -1.808 -1.571", "H -1.571 3.859 -0.474", "H -0.990 2.929 -1.597", "H -0.942 -0.605 -2.762", "H -2.136 -1.604 -2.939"]}, "run_times": ["search by a learned potential (OrbMol-v2) plus a model of solvation (34 atoms): 724 s on 32 vCPUs (AMD EPYC).", "convergence of saddles, with the descents to their ends, by B3LYP-D4 in C-PCM water, in PySCF, 3 runs (34 atoms): 1,400 to 6,761 s each on 16 vCPUs (AMD EPYC, Intel Xeon).", "relaxation of the lowest candidates by B3LYP-D4 in C-PCM water, in PySCF, 4 runs (34 atoms): 644 to 913 s each on 16 vCPUs (AMD EPYC, Intel Xeon).", "vibrations by B3LYP-D4 in C-PCM water, in PySCF, 7 runs (34 atoms): 863 to 1,257 s each on 32 vCPUs (AMD EPYC, Intel Xeon).", "search by a learned potential (OrbMol-v2) plus a model of solvation, 3 runs (16 to 19 atoms): 236 to 438 s each on 16 vCPUs (AMD EPYC).", "relaxation of the lowest candidates by B3LYP-D4 in C-PCM water, in PySCF, 4 runs (7 to 18 atoms): 19 to 250 s each on 4 vCPUs (AMD EPYC, Intel Xeon).", "vibrations by B3LYP-D4 in C-PCM water, in PySCF, 3 runs (16 to 19 atoms): 185 to 263 s each on 16 vCPUs (AMD EPYC, Intel Xeon).", "search by a learned potential (OrbMol-v2) plus a model of solvation, 2 runs (7 to 8 atoms): 22 to 161 s each on 4 vCPUs (AMD EPYC).", "vibrations by B3LYP-D4 in C-PCM water, in PySCF, 2 runs (7 to 8 atoms): 32 to 79 s each on 4 vCPUs (AMD EPYC).", "relaxation of the lowest candidates by B3LYP-D4 in C-PCM water, in PySCF (19 atoms): 216 s on 8 vCPUs (Intel Xeon).", "def2-TZVPD single points in PySCF, in four functionals in SMD water, and in ωB97M-V also in C-PCM and a vacuum, 7 runs (34 atoms): 1,135 to 2,622 s each on 8 vCPUs (AMD EPYC, Intel Xeon).", "def2-TZVPD single points in PySCF, in four functionals in SMD water, and in ωB97M-V also in C-PCM and a vacuum, 5 runs (7 to 19 atoms): 45 to 331 s each on 4 vCPUs (AMD EPYC)."]}